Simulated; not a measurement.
{"formula": "Na2Pb3USe6", "space_group": "C2/m", "property": "relaxed structure and formation energy", "method": {"name": "r²SCAN+rVV10", "program": "dft", "known_error": "On compounds of Pa to Cm in our tests, with or without rVV10, it missed over 50 measured formation enthalpies by 0.07 to 0.08 eV per atom and 147 volumes by 2.2% on average. Its competing phases and elements may have used any of our builds. Put on one zero, their energies agreed within 0.13 meV per atom in nine of ten, but about one magnetic run in fifty ended in another state."}, "notes": ["A learned potential took the relaxation's first steps, and DFT finished it. No distortion of lower symmetry was looked for, except any that an order of spins or orbitals brings, so the crystal may be unstable against one.", "The values with spin–orbit coupling rest on a further run, with no atom moved and the spins started along c. All the others leave it out. With Pa to Cm we haven't tested the coupling's effect on the formation energy against measurement, and it can differ much between functionals and between programs.", "In our tests the cohesive energies of Th to Cm missed by up to 1 eV per atom.", "Without spin–orbit coupling, which lowers free atoms of Tl, Pb, Bi and Po, the cohesive energy is too high.", "A label such as Pb1 counts that element's sites, in the structure's order.", "The formation energy is relative to bcc Na, fcc Pb, α-U and trigonal Se.", "Our list of phases has no other structure of this formula, so none was compared.", "A partly filled 5f shell has several states in r²SCAN, and a calculation can end in one that is up to 0.1 eV per atom above the lowest, with another gap and another ranking of the magnetic orders.", "The moments on uranium are the spins alone, without the orbital moment, which opposes the spin and is usually as large or larger. The real moments on uranium, and their order, may be quite different, or they may vanish.", "Uranium has no stable isotope, so this crystal is radioactive.", "Its gap is called direct or indirect in the zone of the magnetic cell, which is twice as large as the crystal's primitive cell and folds its bands. r²SCAN puts the filled 5f levels of uranium too high and the empty ones too low, so the real gap may be much wider than r²SCAN's.", "With spin–orbit coupling a gap in r²SCAN+rVV10 is usually too narrow, so it needn't be nearer the real one than the gap without.", "r²SCAN+rVV10 can choose the wrong magnetic order, or give one to a crystal that really has none."], "caution": "Some of these results are doubtful; see the notes after them.", "structure": {"cell": {"a": 7.366, "b": 12.681, "c": 7.465, "beta": 108.91}, "sites": [["Na", "4g", 0, 0.1667, 0], ["Pb", "2c", 0, 0, 0.5], ["Pb", "4h", 0, 0.3346, 0.5], ["U", "2b", 0, 0.5, 0], ["Se", "4i", 0.2646, 0, 0.2465], ["Se", "8j", 0.235, 0.3429, 0.2315]], "relaxed_in": "r²SCAN+rVV10", "before_relaxation": {"source": "a calculated one from the Alexandria database", "space_group": "C2/m", "cell": {"a": 7.459, "b": 12.874, "c": 7.506, "beta": 109}, "sites": [["Na", "4g", 0, 0.1672, 0], ["Pb", "2c", 0, 0, 0.5], ["Pb", "4h", 0, 0.335, 0.5], ["U", "2b", 0, 0.5, 0], ["Se", "4i", 0.2676, 0, 0.2452], ["Se", "8j", 0.2336, 0.3447, 0.2309]]}}, "values": {"formation_energy_eV_per_atom": -1.088, "energy_above_hull_meV_per_atom": 13, "cohesive_energy_eV_per_atom": 3.9, "band_gap_eV": 0.88, "gap_is_direct": false, "least_direct_gap_eV": 1.01, "density_g_per_cm3": 6.94, "volume_Å3_per_atom": 27.49, "magnetic_order": "antiferromagnetic", "kind_of_order_is_decided_in_this_method": false, "net_moment_μB_per_formula_unit": 0.0, "formation_energy_with_spin_orbit_eV_per_atom": -1.031, "band_gap_with_spin_orbit_eV": 0.73, "dimensions_of_bonding": 3, "is_polar": false, "nearest_neighbours_Å": {"U–Se": 2.83, "Pb–Se": 2.98, "Na–Se": 3.0}, "neighbours": {"Na": "6 Se (2 at 3.00, 2 at 3.01 and 2 at 3.05 Å) [NaSe₆ octahedron, angles 84 to 93°]", "Pb1": "6 Se (4 at 3.04 and 2 at 3.13 Å) [PbSe₆ octahedron, angles 82 to 98°]", "Pb2": "6 Se (2 at 2.98, 2 at 3.05 and 2 at 3.22 Å) [PbSe₆ octahedron, angles 84 to 94°]", "U": "6 Se (4 at 2.83 and 2 at 2.91 Å) [USe₆ octahedron]", "Se1": "1 U at 2.91 Å, 3 Pb (2 at 2.98 and 1 at 3.13 Å) and 2 Na at 3.05 Å", "Se2": "1 U at 2.83 Å, 2 Na at 3.00 and 3.01 Å and 3 Pb (1 at 3.04, 1 at 3.05 and 1 at 3.22 Å)"}, "lowest_mixture_of_other_formulas": [{"formula": "PbSe", "space_group": "Fm-3m", "share_of_atoms": 0.5, "formation_energy_eV_per_atom": -0.669, "structure_is_from": "the Materials Project"}, {"formula": "Na2USe3", "space_group": "C2/m", "share_of_atoms": 0.5, "formation_energy_eV_per_atom": -1.532, "structure_is_by_analogy": true}], "energy_above_that_mixture_meV_per_atom": 13}, "notes_on_the_results": {"notes": ["The hull is built from a list of measured and predicted phases of these elements, in the same method. Most of those were relaxed by a learned potential and then loosely by DFT, which in a few left the potential's cell as it was. Where a further search of such a phase's structure and magnetic order ended lower and lowers the hull, that result counts.", "Through its 6 Se, Na shares edges with 3 Na, 6 Pb and 3 U, and corners with 6 Pb. Through its 6 Se, each Pb shares edges with 4 Na, 6 Pb and 2 U, and corners with 4 Na and 2 U. Through its 6 Se, U shares edges with 6 Na and 6 Pb, and corners with 6 Pb.", "The magnetic order is undecided, since the lowest states are too close to rank with confidence. The spins lie 7.3 Å or more apart and hardly couple, so they would be paramagnetic at all but the lowest temperatures.", "The gap depends on the order: in r²SCAN+rVV10 and on the same k-points, another state, with a net moment of 2.0 μB per formula unit, has a gap that is 0.24 eV narrower.", "Spin–orbit coupling changes the gap by at most a third, and on average narrows the direct gaps by under a third of the least one, so the bands are taken not to be inverted by it. Its band edges weren't searched for again with spin–orbit coupling, so its gap with that may be too wide."]}, "run_times": {"relaxation_and_ground_state": ["The learned potential PET-OMat, first guess at the structure, which DFT may not use (12 atoms): 7 s on 4 vCPUs (AMD EPYC).", "r²SCAN+rVV10 single point, 2 runs (12 atoms): 20 s (63 k-points, light settings) and 51 s (3×3×3 k-mesh, spin-polarised) on 4 vCPUs (Intel Xeon).", "r²SCAN+rVV10 single point, 11 runs (spin-polarised): from 10 s (12 atoms, 4×4×4 k-mesh, light settings) to 47 s (24 atoms, 75 k-points) on 16 vCPUs (Intel Xeon), summing to 5.1 min.", "r²SCAN+rVV10 relaxation (12 atoms, 63 k-points, spin-polarised, 5 steps): 3.5 min on 16 vCPUs (Intel Xeon).", "r²SCAN+rVV10 single point with band energies, 4 runs (24 atoms, spin-polarised): from 33 s (24 k-points, bands at 12 k-points) to 2.9 min (75 k-points, bands at 92 k-points) on 16 vCPUs (Intel Xeon), summing to 7.0 min.", "r²SCAN+rVV10+SOC single point with band energies (24 atoms, 24 k-points, bands at 12 k-points): 3.7 min on 16 vCPUs (Intel Xeon).", "Together these used 5.2 vCPU-hours."]}}